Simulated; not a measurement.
{"material": "amorphous SiO₂/largely crystalline HfO₂ with an oxide layer of 50% La and 50% Nb", "family": "dipole layers between amorphous silica and largely crystalline hafnia", "design": {"dopant": "La", "codopant": "Nb", "share": 50}, "added_cations_1e14_per_cm2": {"La": 3.63, "Nb": 3.63}, "method": "Learned potentials made this structure. NEP89 quenched the two films, and PET-MAD relaxed them, and then, with every mass set to 25 u, melted the middle of the stack at 5000 K, held it at 3200 K for 4.5 ps, cooled it to 1400 K in 9 ps and then to 100 K, and relaxed it. r²SCAN at 500 eV (PAW, Γ point, dipole correction) then relaxed it for up to 12 steps, towards 0.12 eV/Å. Atoms tagged 0 stayed where the potentials put them, and those tagged 2 moved as one body. The undoped stacks' and crystalline oxides' values were calculated beforehand in the DFT code, with the same PAW files. A threshold shift is the vacuum step of a blank, which is the same stack with a layer of HfO₂, less this stack's.", "check_against_measurements": "This method missed its check: for six elements, differences between mean shifts were 0.32 V off, where 0.25 was allowed and predicting no change gives 0.44. That supports a large change's direction, and not its size. The other quantities are unchecked. No measured shift was compared for Nb.", "limits": "There is no silicon channel, gate metal or fixed charge, and the layer was put at the interface by hand. The potentials have no explicit long-range electrostatics. PET-MAD's energies favour large dipoles more than r²SCAN's do, so it probably exaggerates differences between layers. The slab's free faces can set its gap. The melt's height is fixed by an assumed volume for each oxide, which the added thickness mostly repeats.", "note": "This is one small glass. Its step scatters from glass to glass by 0.6 to 1.2 V, depending on the layer, so only the mean of many is a prediction. A state's shares are as the DFT code divides it among the atoms, and another division would give other shares.", "zero_of_the_shifts": "The blank only adds HfO₂ to HfO₂, which should shift nothing, yet its vacuum step lies 0.26 ± 0.05 V from that of the stack with no layer, for an unknown cause. So the zero of these shifts is unsure by about that much, and those from the blank were mostly more negative than the measured ones.", "threshold_shift_of_all_cells_V": {"mean": -0.347, "standard_error": 0.067, "cells": 127, "mean_from_the_stack_with_no_layer": -0.077}, "r2SCAN": {"vacuum_step_hafnia_less_silica_eV": 0.029, "slab_gap_eV": 2.656, "highest_filled_state_shares": {"O": 0.96, "Si": 0.0, "Hf": 0.04, "La": 0.0, "Nb": 0.0}, "lowest_empty_state_shares": {"O": 0.35, "Si": 0.0, "Hf": 0.06, "La": 0.02, "Nb": 0.57}, "threshold_shift_V": -1.859, "largest_force_left_eV_per_angstrom": 0.109, "dopants": {"La": {"effective_coordination_number": 5.06, "oxygen_bond_angstrom": 2.415, "share_of_its_oxygens_on_Si": 0.56, "share_of_its_oxygens_on_Hf": 0.33}, "Nb": {"effective_coordination_number": 4.95, "oxygen_bond_angstrom": 1.935, "share_of_its_oxygens_on_Si": 0.06, "share_of_its_oxygens_on_Hf": 0.72}}, "Si_O_Si_bridges": 43, "oxygens_on_one_Si": 10, "O_O_bonds": 0}, "structure_from_the_learned_potentials": {"cell_angstrom": [10.5, 10.5, 30.0], "elements": "O O Si O O Si O O O O Si Si O Si O O Si Si Si O Si O O O Si Si O O O O Si Si O O O O Si O O O O O Si O Si Si O Si O O O O Si O O O O O O O O Si O Si Si Si O O Si O O O O O Hf O O O O O O Hf Hf Hf Hf O Hf Hf O O O O O O O Hf O Hf O O O O O O Hf O Hf Hf O O Hf O Hf O O O O O Hf Hf Hf O O Hf O O O Hf O O O Hf Hf O O Hf O O O O Hf Hf O O O O O O La O O La La La Nb O O O O O O O Nb Nb Nb O O O", "tags": "100111001101111001110010100101000110100000010100001100010110011111110101211221212111122111112222212112211222112221221111111122221112212212112222111111111111111111111111", "positions_angstrom": [[1.078, 5.405, 12.102], [4.109, 6.675, 7.595], [1.584, 4.051, 8.118], [1.184, 10.197, 12.859], [6.93, 5.221, 11.666], [1.514, 4.078, 11.282], [2.352, 7.379, 5.842], [8.678, 5.124, 7.735], [3.238, 1.851, 10.232], [8.802, 3.573, 9.844], [1.629, 8.667, 6.563], [7.609, 4.51, 12.972], [0.262, 7.699, 12.682], [1.688, 8.705, 9.772], [6.897, 0.454, 12.324], [1.655, 8.47, 8.189], [7.398, 9.168, 8.651], [1.672, 6.911, 12.146], [8.144, 10.451, 11.408], [7.747, 2.143, 17.237], [3.836, 0.393, 6.42], [2.869, 3.189, 7.65], [2.722, 7.255, 13.282], [0.127, 3.354, 7.954], [1.227, 2.115, 15.915], [7.943, 5.652, 6.371], [7.91, 9.407, 5.551], [0.323, 9.243, 10.489], [6.96, 10.434, 7.731], [2.019, 7.372, 10.635], [5.672, 6.67, 8.015], [6.789, 10.482, 6.11], [5.194, 10.15, 5.87], [2.846, 9.779, 10.008], [4.569, 9.581, 12.856], [5.534, 3.272, 6.777], [0.133, 9.297, 12.12], [0.074, 8.82, 6.075], [6.182, 8.06, 8.711], [6.534, 6.389, 6.684], [7.602, 4.289, 5.499], [2.514, 9.981, 6.168], [3.943, 3.288, 6.421], [5.19, 0.193, 10.426], [9.007, 8.393, 6.277], [5.294, 0.253, 12.06], [3.984, 0.674, 8.026], [2.973, 6.073, 6.589], [8.116, 2.613, 7.402], [3.692, 1.853, 5.666], [0.362, 2.962, 11.437], [1.758, 4.366, 9.717], [9.042, 3.619, 8.25], [3.614, 4.779, 5.767], [7.008, 1.477, 5.466], [4.636, 6.204, 11.243], [8.846, 6.849, 5.724], [10.239, 2.574, 15.578], [8.474, 3.174, 12.463], [8.65, 8.45, 7.876], [5.913, 5.393, 8.983], [3.812, 0.476, 9.599], [9.001, 1.197, 10.863], [9.303, 2.748, 11.132], [3.995, 2.706, 11.378], [5.64, 5.148, 10.606], [6.663, 0.051, 16.389], [5.17, 3.583, 10.721], [7.038, 2.917, 6.236], [7.732, 9.542, 10.163], [1.665, 5.462, 7.34], [4.568, 1.674, 12.524], [0.448, 6.018, 24.528], [0.663, 8.857, 18.483], [0.703, 4.476, 20.604], [8.088, 7.759, 22.519], [5.367, 0.764, 22.714], [5.572, 6.078, 18.316], [8.132, 2.507, 24.473], [4.598, 2.521, 20.686], [0.442, 2.518, 24.533], [4.891, 9.896, 17.319], [9.885, 7.53, 19.884], [10.0, 6.674, 14.554], [0.757, 5.494, 17.675], [0.44, 9.52, 24.534], [6.84, 4.258, 24.1], [5.59, 7.76, 20.063], [4.955, 9.477, 20.957], [6.265, 8.03, 16.731], [3.81, 8.58, 16.061], [9.627, 5.851, 20.94], [8.088, 4.256, 22.515], [8.132, 9.504, 24.479], [5.367, 4.264, 22.71], [1.59, 7.769, 24.105], [0.117, 0.766, 22.717], [2.981, 2.286, 18.841], [2.838, 7.775, 22.518], [9.956, 2.642, 20.826], [10.326, 4.052, 18.761], [8.088, 0.755, 22.521], [5.367, 7.767, 22.712], [2.318, 2.21, 14.724], [8.332, 3.398, 18.796], [0.115, 7.768, 22.718], [4.252, 2.514, 23.0], [6.838, 7.759, 24.103], [4.338, 8.28, 18.571], [6.923, 4.183, 19.877], [1.588, 0.768, 24.108], [8.137, 6.003, 24.474], [9.503, 2.513, 23.002], [2.485, 3.937, 19.813], [5.691, 2.512, 24.528], [2.883, 9.52, 24.478], [7.912, 4.727, 17.405], [8.65, 9.154, 17.555], [5.03, 4.425, 19.75], [5.634, 0.769, 20.405], [7.608, 6.638, 17.649], [9.777, 9.417, 20.798], [0.48, 8.314, 15.621], [10.496, 0.751, 20.33], [2.839, 4.266, 22.514], [2.888, 6.019, 24.469], [2.886, 2.522, 24.476], [9.505, 6.012, 23.001], [1.964, 2.929, 17.151], [4.374, 0.742, 18.804], [4.544, 3.462, 17.995], [9.501, 9.515, 23.005], [6.837, 0.759, 24.105], [6.443, 9.864, 18.917], [5.695, 6.012, 24.524], [4.255, 6.015, 22.996], [7.606, 7.4, 19.554], [0.117, 4.263, 22.716], [1.086, 6.27, 19.604], [1.76, 1.001, 19.711], [1.593, 4.266, 24.103], [4.251, 9.516, 23.003], [5.69, 9.512, 24.531], [2.838, 0.773, 22.521], [0.386, 5.455, 15.702], [9.082, 9.62, 12.417], [8.978, 10.253, 15.275], [7.444, 1.508, 19.686], [4.28, 3.184, 15.689], [8.452, 7.232, 15.691], [4.733, 5.856, 15.472], [4.994, 7.116, 13.296], [2.796, 10.212, 14.434], [8.241, 2.045, 14.909], [7.562, 8.968, 15.475], [9.704, 0.793, 18.455], [4.186, 0.874, 16.101], [1.186, 0.486, 16.348], [8.7, 5.544, 13.565], [4.664, 6.129, 20.789], [2.868, 3.626, 12.057], [2.698, 6.013, 17.359], [0.029, 9.525, 16.937], [7.834, 0.397, 18.086], [4.261, 6.876, 16.968], [6.654, 3.837, 14.096], [9.659, 6.713, 18.016], [6.806, 8.594, 13.911]]}, "structure_after_r2SCAN": {"cell_angstrom": [10.5, 10.5, 30.0], "elements": "O O Si O O Si O O O O Si Si O Si O O Si Si Si O Si O O O Si Si O O O O Si Si O O O O Si O O O O O Si O Si Si O Si O O O O Si O O O O O O O O Si O Si Si Si O O Si O O O O O Hf O O O O O O Hf Hf Hf Hf O Hf Hf O O O O O O O Hf O Hf O O O O O O Hf O Hf Hf O O Hf O Hf O O O O O Hf Hf Hf O O Hf O O O Hf O O O Hf Hf O O Hf O O O O Hf Hf O O O O O O La O O La La La Nb O O O O O O O Nb Nb Nb O O O", "tags": "100111001101111001110010100101000110100000010100001100010110011111110101211221212111122111112222212112211222112221221111111122221112212212112222111111111111111111111111", "positions_angstrom": [[1.145, 5.45, 12.105], [4.109, 6.675, 7.595], [1.584, 4.051, 8.118], [1.171, 10.3, 12.702], [6.946, 5.251, 11.603], [1.546, 4.115, 11.281], [2.352, 7.379, 5.842], [8.678, 5.124, 7.735], [3.232, 1.86, 10.227], [8.809, 3.582, 9.834], [1.629, 8.667, 6.563], [7.638, 4.536, 12.899], [0.314, 7.742, 12.578], [1.712, 8.721, 9.754], [6.949, 0.53, 12.281], [1.655, 8.47, 8.189], [7.398, 9.168, 8.651], [1.735, 6.959, 12.089], [8.181, 10.479, 11.374], [7.784, 2.172, 17.078], [3.836, 0.393, 6.42], [2.869, 3.189, 7.65], [2.762, 7.374, 13.212], [0.127, 3.354, 7.954], [1.218, 2.135, 15.678], [7.943, 5.652, 6.371], [7.91, 9.407, 5.551], [0.322, 9.247, 10.403], [6.96, 10.434, 7.731], [2.059, 7.372, 10.567], [5.672, 6.67, 8.015], [6.789, 10.482, 6.11], [5.194, 10.15, 5.87], [2.875, 9.784, 10.004], [4.63, 9.623, 12.781], [5.534, 3.272, 6.777], [0.148, 9.33, 12.032], [0.074, 8.82, 6.075], [6.182, 8.06, 8.711], [6.534, 6.389, 6.684], [7.602, 4.289, 5.499], [2.514, 9.981, 6.168], [3.943, 3.288, 6.421], [5.225, 0.252, 10.386], [9.007, 8.393, 6.277], [5.348, 0.311, 12.02], [3.984, 0.674, 8.026], [2.973, 6.073, 6.589], [8.116, 2.613, 7.402], [3.692, 1.853, 5.666], [0.386, 3.008, 11.434], [1.77, 4.384, 9.708], [9.042, 3.619, 8.25], [3.614, 4.779, 5.767], [7.008, 1.477, 5.466], [4.608, 6.167, 11.221], [8.846, 6.849, 5.724], [10.237, 2.598, 15.328], [8.462, 3.17, 12.399], [8.65, 8.45, 7.876], [5.913, 5.393, 8.983], [3.823, 0.493, 9.599], [9.069, 1.2, 10.816], [9.338, 2.754, 11.109], [4.018, 2.726, 11.345], [5.639, 5.141, 10.591], [6.725, 0.07, 16.166], [5.202, 3.569, 10.673], [7.038, 2.917, 6.236], [7.727, 9.559, 10.154], [1.665, 5.462, 7.34], [4.621, 1.721, 12.494], [0.242, 6.048, 24.201], [0.697, 8.914, 18.329], [0.717, 4.518, 20.38], [7.882, 7.789, 22.193], [5.161, 0.794, 22.388], [5.614, 6.097, 18.08], [7.926, 2.538, 24.147], [4.492, 2.528, 20.388], [0.236, 2.548, 24.206], [4.928, 9.927, 17.071], [9.9, 7.566, 19.663], [10.092, 6.677, 14.416], [0.826, 5.496, 17.507], [0.234, 9.551, 24.208], [6.634, 4.289, 23.774], [5.593, 7.791, 19.846], [4.888, 9.513, 20.664], [6.317, 8.04, 16.478], [3.875, 8.58, 15.821], [9.554, 5.842, 20.626], [7.882, 4.287, 22.189], [7.926, 9.534, 24.153], [5.161, 4.294, 22.384], [1.384, 7.799, 23.779], [-0.089, 0.796, 22.39], [2.972, 2.317, 18.577], [2.632, 7.805, 22.192], [9.818, 2.657, 20.513], [10.372, 4.069, 18.548], [7.882, 0.786, 22.194], [5.161, 7.797, 22.386], [2.301, 2.184, 14.481], [8.359, 3.401, 18.665], [-0.091, 7.799, 22.392], [4.046, 2.544, 22.674], [6.632, 7.789, 23.777], [4.366, 8.3, 18.317], [6.85, 4.122, 19.647], [1.382, 0.799, 23.782], [7.931, 6.033, 24.148], [9.297, 2.543, 22.676], [2.482, 4.016, 19.482], [5.485, 2.542, 24.201], [2.677, 9.55, 24.152], [7.992, 4.761, 17.281], [8.672, 9.138, 17.359], [4.982, 4.456, 19.474], [5.601, 0.796, 20.147], [7.672, 6.662, 17.448], [9.652, 9.477, 20.511], [0.55, 8.339, 15.449], [10.477, 0.778, 20.088], [2.633, 4.297, 22.188], [2.682, 6.049, 24.143], [2.68, 2.552, 24.15], [9.299, 6.043, 22.675], [1.958, 2.976, 16.887], [4.376, 0.769, 18.523], [4.535, 3.485, 17.713], [9.295, 9.546, 22.679], [6.631, 0.789, 23.779], [6.443, 9.865, 18.685], [5.489, 6.042, 24.198], [4.049, 6.046, 22.67], [7.619, 7.424, 19.321], [-0.089, 4.294, 22.39], [1.114, 6.306, 19.44], [1.733, 1.086, 19.478], [1.387, 4.296, 23.777], [4.045, 9.546, 22.677], [5.484, 9.542, 24.205], [2.632, 0.803, 22.195], [0.49, 5.453, 15.524], [9.1, 9.618, 12.36], [9.06, 10.28, 15.149], [7.461, 1.482, 19.474], [4.249, 3.241, 15.42], [8.53, 7.236, 15.506], [4.745, 5.864, 15.246], [5.056, 7.189, 13.218], [2.779, 10.179, 14.294], [8.215, 2.036, 14.777], [7.653, 8.975, 15.292], [9.731, 0.789, 18.201], [4.241, 0.875, 15.828], [1.201, 0.524, 16.172], [8.771, 5.542, 13.431], [4.593, 6.167, 20.494], [2.914, 3.667, 12.026], [2.76, 6.043, 17.189], [0.062, 9.55, 16.771], [7.852, 0.404, 17.878], [4.309, 6.894, 16.77], [6.659, 3.881, 14.004], [9.738, 6.745, 17.799], [6.917, 8.621, 13.71]]}, "run_times": ["melt and quench of 2 cells with the learned potential PET-MAD, 64 runs (168 atoms): 2,417 to 5,120 s each on 4 vCPUs (AMD EPYC, Intel Xeon).", "r²SCAN relaxation, 127 runs (168 atoms): 125 to 1,059 s each on 16 vCPUs (AMD EPYC, Intel Xeon).", "HSE06 single point, 4 runs (168 atoms): 414 to 1,059 s each on 16 vCPUs (AMD EPYC, Intel Xeon)."]}